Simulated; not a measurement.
{"formula": "Ca5Ga6O14", "space_group": "Cmc2_1", "property": "infrared spectrum", "method": {"name": "r²SCAN, from the harmonic vibrations at Γ and the Born charges", "program": "dft", "known_error": "In our tests of r²SCAN on 200 measured infrared and Raman lines of 41 crystals, half of the frequencies were within 1.6% and nine in ten within 7%, soft ones worst, but no intensity was compared with a measurement."}, "notes": ["By symmetry, the optical modes are 34A2, seen in Raman spectra alone; and 40A1 + 33B1 + 40B2, seen in both Raman and infrared spectra.", "Only a few kinds of bond are examined in naming a mode's motion, so it may also stretch others.", "The lines are at their harmonic, transverse frequencies. Stability away from Γ wasn't calculated. Intensities are areas, averaged over directions and for a mole of the formula as it's written. A relative one has the largest as 100, and is null where symmetry forbids the line. Brackets give the direction of the field that is absorbed. Only the main shares of the kinetic energy are given.", "The remaining notes are on the crystal's structure and ground state.", "The gap in r²SCAN is typically 20 to 30% too narrow, by our tests."], "caution": "Some of these results are doubtful; see the notes after them.", "values": {"infrared_active_lines": 113, "strongest_line_cm-1": 347, "its_intensity_km_per_mol": 793, "total_intensity_km_per_mol": 14309, "highest_polar_longitudinal_frequency_cm-1": 801, "lines": [{"frequency_cm-1": 59, "symmetry": "A2", "relative_intensity": null, "raman_active": true, "kinetic_energy": "Ga 56%, O 27%, Ca 17%"}, {"frequency_cm-1": 75, "symmetry": "A1 (∥ c)", "relative_intensity": 0, "raman_active": true, "kinetic_energy": "Ga 66%, O 28%"}, {"frequency_cm-1": 77, "symmetry": "B1 (∥ a)", "relative_intensity": 9, "raman_active": true, "kinetic_energy": "Ca 39%, O 36%, Ga 26%"}, {"frequency_cm-1": 81, "symmetry": "A2", "relative_intensity": null, "raman_active": true, "kinetic_energy": "Ca 60%, O 28%"}, {"frequency_cm-1": 91, "symmetry": "B2 (∥ b)", "relative_intensity": 0, "raman_active": true, "kinetic_energy": "Ga 58%, O 30%"}, {"frequency_cm-1": 98, "symmetry": "A2", "relative_intensity": null, "raman_active": true, "kinetic_energy": "Ga 46%, Ca 32%, O 22%"}, {"frequency_cm-1": 98, "symmetry": "A1 (∥ c)", "relative_intensity": 0, "raman_active": true, "kinetic_energy": "Ga 49%, O 26%, Ca 25%"}, {"frequency_cm-1": 99, "symmetry": "B1 (∥ a)", "relative_intensity": 6, "raman_active": true, "kinetic_energy": "Ga 43%, Ca 39%, O 18%"}, {"frequency_cm-1": 110, "symmetry": "A1 (∥ c)", "relative_intensity": 0, "raman_active": true, "kinetic_energy": "Ga 45%, O 35%, Ca 19%"}, {"frequency_cm-1": 111, "symmetry": "B2 (∥ b)", "relative_intensity": 10, "raman_active": true, "kinetic_energy": "Ca 43%, Ga 32%, O 25%"}, {"frequency_cm-1": 112, "symmetry": "A2", "relative_intensity": null, "raman_active": true, "kinetic_energy": "Ca 49%, Ga 29%, O 22%"}, {"frequency_cm-1": 115, "symmetry": "A1 (∥ c)", "relative_intensity": 0, "raman_active": true, "kinetic_energy": "Ca 60%, O 21%, Ga 19%"}, {"frequency_cm-1": 116, "symmetry": "B1 (∥ a)", "relative_intensity": 2, "raman_active": true, "kinetic_energy": "Ca 47%, O 31%, Ga 22%"}, {"frequency_cm-1": 119, "symmetry": "B2 (∥ b)", "relative_intensity": 0, "raman_active": true, "kinetic_energy": "O 37%, Ga 35%, Ca 29%"}, {"frequency_cm-1": 123, "symmetry": "A2", "relative_intensity": null, "raman_active": true, "kinetic_energy": "Ca 44%, Ga 36%, O 20%"}, {"frequency_cm-1": 125, "symmetry": "B1 (∥ a)", "relative_intensity": 5, "raman_active": true, "kinetic_energy": "Ga 52%, O 27%, Ca 20%"}, {"frequency_cm-1": 128, "symmetry": "B2 (∥ b)", "relative_intensity": 10, "raman_active": true, "kinetic_energy": "Ga 39%, Ca 34%, O 26%"}, {"frequency_cm-1": 131, "symmetry": "A2", "relative_intensity": null, "raman_active": true, "kinetic_energy": "Ca 57%, Ga 30%"}, {"frequency_cm-1": 132, "symmetry": "A1 (∥ c)", "relative_intensity": 0, "raman_active": true, "kinetic_energy": "Ca 39%, Ga 36%, O 25%"}, {"frequency_cm-1": 136, "symmetry": "B1 (∥ a)", "relative_intensity": 3, "raman_active": true, "kinetic_energy": "Ca 61%, Ga 21%, O 18%"}, {"frequency_cm-1": 140, "symmetry": "B2 (∥ b)", "relative_intensity": 11, "raman_active": true, "kinetic_energy": "Ga 40%, Ca 40%, O 20%"}, {"frequency_cm-1": 144, "symmetry": "A2", "relative_intensity": null, "raman_active": true, "kinetic_energy": "Ga 49%, Ca 27%, O 24%"}, {"frequency_cm-1": 146, "symmetry": "A1 (∥ c)", "relative_intensity": 0, "raman_active": true, "kinetic_energy": "Ga 36%, O 33%, Ca 31%"}, {"frequency_cm-1": 148, "symmetry": "A2", "relative_intensity": null, "raman_active": true, "kinetic_energy": "O 44%, Ga 28%, Ca 28%"}, {"frequency_cm-1": 153, "symmetry": "B2 (∥ b)", "relative_intensity": 6, "raman_active": true, "kinetic_energy": "O 47%, Ga 31%, Ca 22%"}, {"frequency_cm-1": 154, "symmetry": "B1 (∥ a)", "relative_intensity": 8, "raman_active": true, "kinetic_energy": "Ca 52%, Ga 29%, O 19%"}, {"frequency_cm-1": 157, "symmetry": "A1 (∥ c)", "relative_intensity": 0, "raman_active": true, "kinetic_energy": "Ga 38%, Ca 31%, O 31%"}, {"frequency_cm-1": 165, "symmetry": "B1 (∥ a)", "relative_intensity": 6, "raman_active": true, "kinetic_energy": "Ga 38%, Ca 32%, O 31%"}, {"frequency_cm-1": 167, "symmetry": "A1 (∥ c)", "relative_intensity": 0, "raman_active": true, "kinetic_energy": "Ca 55%, Ga 27%, O 19%"}, {"frequency_cm-1": 168, "symmetry": "B2 (∥ b)", "relative_intensity": 3, "raman_active": true, "kinetic_energy": "Ga 47%, Ca 28%, O 25%"}, {"frequency_cm-1": 171, "symmetry": "B2 (∥ b)", "relative_intensity": 0, "raman_active": true, "kinetic_energy": "Ga 56%, Ca 23%, O 21%"}, {"frequency_cm-1": 172, "symmetry": "B1 (∥ a)", "relative_intensity": 2, "raman_active": true, "kinetic_energy": "Ca 55%, O 24%, Ga 21%"}, {"frequency_cm-1": 173, "symmetry": "A2", "relative_intensity": null, "raman_active": true, "kinetic_energy": "Ga 39%, Ca 34%, O 26%"}, {"frequency_cm-1": 176, "symmetry": "A1 (∥ c)", "relative_intensity": 14, "raman_active": true, "kinetic_energy": "O 46%, Ga 40%"}, {"frequency_cm-1": 179, "symmetry": "B2 (∥ b)", "relative_intensity": 0, "raman_active": true, "kinetic_energy": "Ga 53%, O 32%"}, {"frequency_cm-1": 180, "symmetry": "B1 (∥ a)", "relative_intensity": 0, "raman_active": true, "kinetic_energy": "Ga 69%, Ca 16%"}, {"frequency_cm-1": 184, "symmetry": "A1 (∥ c)", "relative_intensity": 0, "raman_active": true, "kinetic_energy": "O 43%, Ga 39%, Ca 18%"}, {"frequency_cm-1": 185, "symmetry": "A2", "relative_intensity": null, "raman_active": true, "kinetic_energy": "Ga 62%, O 22%, Ca 15%"}, {"frequency_cm-1": 186, "symmetry": "B2 (∥ b)", "relative_intensity": 1, "raman_active": true, "kinetic_energy": "Ga 48%, O 38%"}, {"frequency_cm-1": 193, "symmetry": "A2", "relative_intensity": null, "raman_active": true, "kinetic_energy": "Ga 51%, Ca 36%"}, {"frequency_cm-1": 194, "symmetry": "B2 (∥ b)", "relative_intensity": 0, "raman_active": true, "kinetic_energy": "O 40%, Ga 31%, Ca 29%"}, {"frequency_cm-1": 198, "symmetry": "A1 (∥ c)", "relative_intensity": 6, "raman_active": true, "kinetic_energy": "Ga 40%, O 37%, Ca 24%"}, {"frequency_cm-1": 201, "symmetry": "B1 (∥ a)", "relative_intensity": 0, "raman_active": true, "kinetic_energy": "Ga 72%, O 18%"}, {"frequency_cm-1": 201, "symmetry": "A2", "relative_intensity": null, "raman_active": true, "kinetic_energy": "O 41%, Ca 39%, Ga 19%"}, {"frequency_cm-1": 211, "symmetry": "B1 (∥ a)", "relative_intensity": 2, "raman_active": true, "kinetic_energy": "Ca 41%, Ga 33%, O 26%"}, {"frequency_cm-1": 213, "symmetry": "B2 (∥ b)", "relative_intensity": 4, "raman_active": true, "kinetic_energy": "O 36%, Ga 33%, Ca 31%"}, {"frequency_cm-1": 215, "symmetry": "A1 (∥ c)", "relative_intensity": 3, "raman_active": true, "kinetic_energy": "Ga 40%, Ca 36%, O 24%"}, {"frequency_cm-1": 216, "symmetry": "A2", "relative_intensity": null, "raman_active": true, "kinetic_energy": "Ga 60%, O 22%, Ca 18%"}, {"frequency_cm-1": 219, "symmetry": "A1 (∥ c)", "relative_intensity": 1, "raman_active": true, "kinetic_energy": "Ga 52%, O 30%, Ca 17%"}, {"frequency_cm-1": 221, "symmetry": "B2 (∥ b)", "relative_intensity": 51, "raman_active": true, "kinetic_energy": "O 44%, Ga 32%, Ca 24%"}, {"frequency_cm-1": 222, "symmetry": "B1 (∥ a)", "relative_intensity": 14, "raman_active": true, "kinetic_energy": "Ca 44%, O 31%, Ga 24%"}, {"frequency_cm-1": 226, "symmetry": "A1 (∥ c)", "relative_intensity": 0, "raman_active": true, "kinetic_energy": "Ga 37%, O 37%, Ca 25%"}, {"frequency_cm-1": 227, "symmetry": "B2 (∥ b)", "relative_intensity": 25, "raman_active": true, "kinetic_energy": "Ca 36%, Ga 32%, O 32%"}, {"frequency_cm-1": 229, "symmetry": "A1 (∥ c)", "relative_intensity": 17, "raman_active": true, "kinetic_energy": "O 53%, Ga 24%, Ca 23%"}, {"frequency_cm-1": 234, "symmetry": "B2 (∥ b)", "relative_intensity": 0, "raman_active": true, "kinetic_energy": "Ca 43%, Ga 32%, O 25%"}, {"frequency_cm-1": 238, "symmetry": "B2 (∥ b)", "relative_intensity": 45, "raman_active": true, "kinetic_energy": "O 57%, Ga 24%, Ca 19%"}, {"frequency_cm-1": 239, "symmetry": "B1 (∥ a)", "relative_intensity": 5, "raman_active": true, "kinetic_energy": "O 47%, Ga 44%"}, {"frequency_cm-1": 243, "symmetry": "A1 (∥ c)", "relative_intensity": 0, "raman_active": true, "kinetic_energy": "Ca 43%, O 39%, Ga 18%"}, {"frequency_cm-1": 246, "symmetry": "A2", "relative_intensity": null, "raman_active": true, "kinetic_energy": "O 59%, Ca 21%, Ga 20%"}, {"frequency_cm-1": 250, "symmetry": "B1 (∥ a)", "relative_intensity": 23, "raman_active": true, "kinetic_energy": "O 54%, Ga 25%, Ca 20%"}, {"frequency_cm-1": 256, "symmetry": "A2", "relative_intensity": null, "raman_active": true, "kinetic_energy": "Ca 36%, O 35%, Ga 29%"}, {"frequency_cm-1": 261, "symmetry": "B2 (∥ b)", "relative_intensity": 3, "raman_active": true, "kinetic_energy": "Ca 55%, O 24%, Ga 21%"}, {"frequency_cm-1": 261, "symmetry": "A1 (∥ c)", "relative_intensity": 0, "raman_active": true, "kinetic_energy": "O 46%, Ca 35%, Ga 19%"}, {"frequency_cm-1": 269, "symmetry": "A1 (∥ c)", "relative_intensity": 23, "raman_active": true, "kinetic_energy": "Ca 51%, O 33%, Ga 15%"}, {"frequency_cm-1": 272, "symmetry": "B1 (∥ a)", "relative_intensity": 12, "raman_active": true, "kinetic_energy": "O 57%, Ga 23%, Ca 19%"}, {"frequency_cm-1": 272, "symmetry": "A2", "relative_intensity": null, "raman_active": true, "kinetic_energy": "O 63%, Ca 24%"}, {"frequency_cm-1": 273, "symmetry": "B2 (∥ b)", "relative_intensity": 4, "raman_active": true, "kinetic_energy": "Ca 58%, O 24%, Ga 18%"}, {"frequency_cm-1": 276, "symmetry": "A1 (∥ c)", "relative_intensity": 53, "raman_active": true, "kinetic_energy": "Ca 45%, O 40%"}, {"frequency_cm-1": 283, "symmetry": "A2", "relative_intensity": null, "raman_active": true, "kinetic_energy": "Ca 40%, O 39%, Ga 22%"}, {"frequency_cm-1": 283, "symmetry": "B1 (∥ a)", "relative_intensity": 0, "raman_active": true, "kinetic_energy": "Ca 49%, O 39%"}, {"frequency_cm-1": 286, "symmetry": "A2", "relative_intensity": null, "raman_active": true, "kinetic_energy": "O 67%, Ca 27%"}, {"frequency_cm-1": 286, "symmetry": "B2 (∥ b)", "relative_intensity": 0, "raman_active": true, "kinetic_energy": "O 52%, Ca 32%, Ga 16%"}, {"frequency_cm-1": 296, "symmetry": "B2 (∥ b)", "relative_intensity": 2, "raman_active": true, "kinetic_energy": "O 50%, Ca 29%, Ga 21%"}, {"frequency_cm-1": 296, "symmetry": "B1 (∥ a)", "relative_intensity": 40, "raman_active": true, "kinetic_energy": "O 71%, Ca 25%"}, {"frequency_cm-1": 303, "symmetry": "A1 (∥ c)", "relative_intensity": 5, "raman_active": true, "kinetic_energy": "O 44%, Ca 30%, Ga 26%"}, {"frequency_cm-1": 303, "symmetry": "B1 (∥ a)", "relative_intensity": 43, "raman_active": true, "kinetic_energy": "O 55%, Ga 24%, Ca 20%"}, {"frequency_cm-1": 309, "symmetry": "B2 (∥ b)", "relative_intensity": 30, "raman_active": true, "kinetic_energy": "O 54%, Ca 31%"}, {"frequency_cm-1": 311, "symmetry": "A1 (∥ c)", "relative_intensity": 0, "raman_active": true, "kinetic_energy": "O 43%, Ca 42%, Ga 15%"}, {"frequency_cm-1": 313, "symmetry": "A2", "relative_intensity": null, "raman_active": true, "kinetic_energy": "O 79%"}, {"frequency_cm-1": 318, "symmetry": "A2", "relative_intensity": null, "raman_active": true, "kinetic_energy": "O 77%"}, {"frequency_cm-1": 318, "symmetry": "B1 (∥ a)", "relative_intensity": 0, "raman_active": true, "kinetic_energy": "O 80%"}, {"frequency_cm-1": 324, "symmetry": "B1 (∥ a)", "relative_intensity": 17, "raman_active": true, "kinetic_energy": "O 63%, Ca 21%, Ga 16%"}, {"frequency_cm-1": 327, "symmetry": "B2 (∥ b)", "relative_intensity": 26, "raman_active": true, "kinetic_energy": "O 48%, Ca 43%"}, {"frequency_cm-1": 332, "symmetry": "B2 (∥ b)", "relative_intensity": 67, "raman_active": true, "kinetic_energy": "O 75%, Ca 21%"}, {"frequency_cm-1": 334, "symmetry": "A2", "relative_intensity": null, "raman_active": true, "kinetic_energy": "O 60%, Ca 34%"}, {"frequency_cm-1": 334, "symmetry": "A1 (∥ c)", "relative_intensity": 5, "raman_active": true, "kinetic_energy": "O 66%, Ca 18%, Ga 16%"}, {"frequency_cm-1": 347, "symmetry": "B1 (∥ a)", "relative_intensity": 100, "raman_active": true, "kinetic_energy": "O 80%, Ca 16%"}, {"frequency_cm-1": 352, "symmetry": "A2", "relative_intensity": null, "raman_active": true, "kinetic_energy": "O 60%, Ga 23%, Ca 17%"}, {"frequency_cm-1": 357, "symmetry": "A1 (∥ c)", "relative_intensity": 8, "raman_active": true, "kinetic_energy": "Ca 49%, O 32%, Ga 19%"}, {"frequency_cm-1": 362, "symmetry": "A1 (∥ c)", "relative_intensity": 4, "raman_active": true, "kinetic_energy": "O 75%, Ca 15%"}, {"frequency_cm-1": 373, "symmetry": "B2 (∥ b)", "relative_intensity": 15, "raman_active": true, "kinetic_energy": "O 55%, Ga 28%, Ca 17%"}, {"frequency_cm-1": 375, "symmetry": "B2 (∥ b)", "relative_intensity": 15, "raman_active": true, "kinetic_energy": "O 63%, Ca 24%"}, {"frequency_cm-1": 377, "symmetry": "B1 (∥ a)", "relative_intensity": 46, "raman_active": true, "kinetic_energy": "O 75%, Ca 20%"}, {"frequency_cm-1": 378, "symmetry": "A2", "relative_intensity": null, "raman_active": true, "kinetic_energy": "O 83%"}, {"frequency_cm-1": 388, "symmetry": "A1 (∥ c)", "relative_intensity": 5, "raman_active": true, "kinetic_energy": "O 80%, Ga 17%"}, {"frequency_cm-1": 409, "symmetry": "A1 (∥ c)", "relative_intensity": 0, "raman_active": true, "kinetic_energy": "O 75%, Ca 15%"}, {"frequency_cm-1": 415, "symmetry": "A2", "relative_intensity": null, "raman_active": true, "kinetic_energy": "O 74%, Ga 16%"}, {"frequency_cm-1": 422, "symmetry": "B1 (∥ a)", "relative_intensity": 10, "raman_active": true, "kinetic_energy": "O 81%"}, {"frequency_cm-1": 432, "symmetry": "B2 (∥ b)", "relative_intensity": 5, "raman_active": true, "kinetic_energy": "O 84%"}, {"frequency_cm-1": 455, "symmetry": "B2 (∥ b)", "relative_intensity": 2, "raman_active": true, "kinetic_energy": "O 78%, Ga 20%"}, {"frequency_cm-1": 455, "symmetry": "A1 (∥ c)", "relative_intensity": 20, "raman_active": true, "kinetic_energy": "O 83%"}, {"frequency_cm-1": 483, "symmetry": "A1 (∥ c)", "relative_intensity": 19, "raman_active": true, "kinetic_energy": "O 74%, Ga 25%"}, {"frequency_cm-1": 488, "symmetry": "B2 (∥ b)", "relative_intensity": 4, "raman_active": true, "kinetic_energy": "O 74%, Ga 25%", "motion": "stretches Ga–O"}, {"frequency_cm-1": 499, "symmetry": "A2", "relative_intensity": null, "raman_active": true, "kinetic_energy": "O 87%", "motion": "stretches Ga–O"}, {"frequency_cm-1": 500, "symmetry": "A1 (∥ c)", "relative_intensity": 5, "raman_active": true, "kinetic_energy": "O 89%", "motion": "stretches Ga–O"}, {"frequency_cm-1": 501, "symmetry": "B2 (∥ b)", "relative_intensity": 7, "raman_active": true, "kinetic_energy": "O 89%", "motion": "stretches Ga–O"}, {"frequency_cm-1": 508, "symmetry": "B1 (∥ a)", "relative_intensity": 14, "raman_active": true, "kinetic_energy": "O 86%", "motion": "stretches Ga–O"}, {"frequency_cm-1": 518, "symmetry": "A2", "relative_intensity": null, "raman_active": true, "kinetic_energy": "O 85%", "motion": "stretches Ga–O"}, {"frequency_cm-1": 519, "symmetry": "B1 (∥ a)", "relative_intensity": 4, "raman_active": true, "kinetic_energy": "O 77%, Ga 23%", "motion": "stretches Ga–O"}, {"frequency_cm-1": 527, "symmetry": "A1 (∥ c)", "relative_intensity": 93, "raman_active": true, "kinetic_energy": "O 83%", "motion": "stretches Ga–O"}, {"frequency_cm-1": 527, "symmetry": "A2", "relative_intensity": null, "raman_active": true, "kinetic_energy": "O 84%, Ga 15%", "motion": "stretches Ga–O"}, {"frequency_cm-1": 528, "symmetry": "B2 (∥ b)", "relative_intensity": 36, "raman_active": true, "kinetic_energy": "O 85%", "motion": "stretches Ga–O"}, {"frequency_cm-1": 533, "symmetry": "B1 (∥ a)", "relative_intensity": 10, "raman_active": true, "kinetic_energy": "O 90%", "motion": "stretches Ga–O"}, {"frequency_cm-1": 537, "symmetry": "A1 (∥ c)", "relative_intensity": 72, "raman_active": true, "kinetic_energy": "O 75%, Ga 24%", "motion": "stretches Ga–O"}, {"frequency_cm-1": 539, "symmetry": "B1 (∥ a)", "relative_intensity": 9, "raman_active": true, "kinetic_energy": "O 82%, Ga 18%", "motion": "stretches Ga–O"}, {"frequency_cm-1": 543, "symmetry": "A1 (∥ c)", "relative_intensity": 86, "raman_active": true, "kinetic_energy": "O 82%, Ga 18%", "motion": "stretches Ga–O"}, {"frequency_cm-1": 553, "symmetry": "B2 (∥ b)", "relative_intensity": 52, "raman_active": true, "kinetic_energy": "O 84%", "motion": "stretches Ga–O"}, {"frequency_cm-1": 554, "symmetry": "A2", "relative_intensity": null, "raman_active": true, "kinetic_energy": "O 80%, Ga 19%", "motion": "stretches Ga–O"}, {"frequency_cm-1": 579, "symmetry": "B2 (∥ b)", "relative_intensity": 74, "raman_active": true, "kinetic_energy": "O 89%", "motion": "stretches Ga–O"}, {"frequency_cm-1": 579, "symmetry": "A1 (∥ c)", "relative_intensity": 3, "raman_active": true, "kinetic_energy": "O 88%", "motion": "stretches Ga–O"}, {"frequency_cm-1": 592, "symmetry": "B2 (∥ b)", "relative_intensity": 16, "raman_active": true, "kinetic_energy": "O 86%", "motion": "stretches Ga–O"}, {"frequency_cm-1": 621, "symmetry": "B1 (∥ a)", "relative_intensity": 38, "raman_active": true, "kinetic_energy": "O 91%", "motion": "stretches Ga–O"}, {"frequency_cm-1": 623, "symmetry": "A2", "relative_intensity": null, "raman_active": true, "kinetic_energy": "O 90%", "motion": "stretches Ga–O"}, {"frequency_cm-1": 634, "symmetry": "A1 (∥ c)", "relative_intensity": 53, "raman_active": true, "kinetic_energy": "O 88%", "motion": "stretches Ga–O"}, {"frequency_cm-1": 642, "symmetry": "A2", "relative_intensity": null, "raman_active": true, "kinetic_energy": "O 89%", "motion": "stretches Ga–O"}, {"frequency_cm-1": 643, "symmetry": "B1 (∥ a)", "relative_intensity": 87, "raman_active": true, "kinetic_energy": "O 87%", "motion": "stretches Ga–O"}, {"frequency_cm-1": 646, "symmetry": "B2 (∥ b)", "relative_intensity": 81, "raman_active": true, "kinetic_energy": "O 89%", "motion": "stretches Ga–O"}, {"frequency_cm-1": 647, "symmetry": "A1 (∥ c)", "relative_intensity": 53, "raman_active": true, "kinetic_energy": "O 89%", "motion": "stretches Ga–O"}, {"frequency_cm-1": 648, "symmetry": "A2", "relative_intensity": null, "raman_active": true, "kinetic_energy": "O 86%", "motion": "stretches Ga–O"}, {"frequency_cm-1": 654, "symmetry": "B2 (∥ b)", "relative_intensity": 6, "raman_active": true, "kinetic_energy": "O 85%", "motion": "stretches Ga–O"}, {"frequency_cm-1": 658, "symmetry": "B1 (∥ a)", "relative_intensity": 3, "raman_active": true, "kinetic_energy": "O 88%", "motion": "stretches Ga–O"}, {"frequency_cm-1": 662, "symmetry": "A1 (∥ c)", "relative_intensity": 5, "raman_active": true, "kinetic_energy": "O 89%", "motion": "stretches Ga–O"}, {"frequency_cm-1": 670, "symmetry": "B1 (∥ a)", "relative_intensity": 63, "raman_active": true, "kinetic_energy": "O 89%", "motion": "stretches Ga–O"}, {"frequency_cm-1": 676, "symmetry": "A2", "relative_intensity": null, "raman_active": true, "kinetic_energy": "O 91%", "motion": "stretches Ga–O"}, {"frequency_cm-1": 676, "symmetry": "A1 (∥ c)", "relative_intensity": 3, "raman_active": true, "kinetic_energy": "O 90%", "motion": "stretches Ga–O"}, {"frequency_cm-1": 681, "symmetry": "B2 (∥ b)", "relative_intensity": 0, "raman_active": true, "kinetic_energy": "O 87%", "motion": "stretches Ga–O"}, {"frequency_cm-1": 702, "symmetry": "B2 (∥ b)", "relative_intensity": 0, "raman_active": true, "kinetic_energy": "O 88%", "motion": "stretches Ga–O"}, {"frequency_cm-1": 716, "symmetry": "A1 (∥ c)", "relative_intensity": 9, "raman_active": true, "kinetic_energy": "O 95%", "motion": "stretches Ga–O"}, {"frequency_cm-1": 723, "symmetry": "A2", "relative_intensity": null, "raman_active": true, "kinetic_energy": "O 93%", "motion": "stretches Ga–O"}, {"frequency_cm-1": 726, "symmetry": "B1 (∥ a)", "relative_intensity": 0, "raman_active": true, "kinetic_energy": "O 92%", "motion": "stretches Ga–O"}, {"frequency_cm-1": 727, "symmetry": "B2 (∥ b)", "relative_intensity": 3, "raman_active": true, "kinetic_energy": "O 89%", "motion": "stretches Ga–O"}, {"frequency_cm-1": 749, "symmetry": "A1 (∥ c)", "relative_intensity": 2, "raman_active": true, "kinetic_energy": "O 94%", "motion": "stretches Ga–O"}, {"frequency_cm-1": 750, "symmetry": "B2 (∥ b)", "relative_intensity": 2, "raman_active": true, "kinetic_energy": "O 94%", "motion": "stretches Ga–O"}, {"frequency_cm-1": 763, "symmetry": "B2 (∥ b)", "relative_intensity": 2, "raman_active": true, "kinetic_energy": "O 93%", "motion": "stretches Ga–O"}, {"frequency_cm-1": 764, "symmetry": "A1 (∥ c)", "relative_intensity": 2, "raman_active": true, "kinetic_energy": "O 93%", "motion": "stretches Ga–O"}, {"frequency_cm-1": 786, "symmetry": "A2", "relative_intensity": null, "raman_active": true, "kinetic_energy": "O 93%", "motion": "stretches Ga–O"}, {"frequency_cm-1": 786, "symmetry": "B1 (∥ a)", "relative_intensity": 27, "raman_active": true, "kinetic_energy": "O 93%", "motion": "stretches Ga–O"}]}, "structure": {"cell": {"a": 11.49, "b": 11.269, "c": 10.473}, "sites": [["Ca", "4a", 0, 0.0268, 0], ["Ca", "8b", 0.1427, 0.316, 0.0452], ["Ca", "8b", 0.1586, 0.3999, 0.4974], ["Ga", "4a", 0, 0.1997, 0.3049], ["Ga", "4a", 0, 0.4997, 0.2799], ["Ga", "8b", 0.1437, 0.1453, 0.7371], ["Ga", "8b", 0.244, 0.097, 0.2687], ["O", "4a", 0, 0.1129, 0.6723], ["O", "4a", 0, 0.2005, 0.1314], ["O", "4a", 0, 0.3534, 0.3672], ["O", "4a", 0, 0.4884, 0.1082], ["O", "8b", 0.1253, 0.1245, 0.3794], ["O", "8b", 0.1263, 0.4342, 0.8665], ["O", "8b", 0.1608, 0.1494, 0.9096], ["O", "8b", 0.2138, 0.2781, 0.6626], ["O", "8b", 0.2346, 0.028, 0.654]], "relaxed_in": "r²SCAN", "starting_structure": "a calculated one from the Materials Project"}, "ground_state": {"method": "r²SCAN", "program": "dft", "energy_above_hull_meV_per_atom": 2, "magnetic_order": "none"}, "notes_on_the_results": {"notes": ["The second strongest line, at 527 cm⁻¹, is 93% as strong as the strongest, so a small error could make them change places.", "The Born charges, as means over directions and each element's atoms, are 2.40 for Ca, 2.63 for Ga and −1.98 for O. A line's dipole needn't follow from the mean Born charges, since their principal values run from −2.65 to −1.29 for O."]}, "run_times": {"this_property": ["r²SCAN DFPT Γ-point phonons, permittivity and Born charges with their ground state (50 atoms, 16 k-points, further k-points of its own for the field's response): 5.0 min on 16 vCPUs (AMD EPYC)."]}}